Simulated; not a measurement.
{"formula": "BaAgSe2", "space_group": "P4/mmm", "property": "Bader charges", "method": {"name": "r²SCAN+rVV10, with Bader's analysis of the density", "program": "our DFT code", "known_error": "In our tests on over 100 crystals, our DFT code's and VASP's mean charges of an element differed by 0.01 e in the median, and by about 0.3 e at most, in perchlorates, where our DFT code's match a calculation with all the electrons."}, "notes": ["A Bader charge is not an oxidation state: in a salt it's usually smaller, and in an alloy it also counts how the atoms share the space.", "Our own script averages the atoms' charges, and gives any maximum of the density on a bond between two like atoms of a non-metal or metalloid to those atoms.", "Electrons between the atoms, as in an electride, count as an atom's unless the density has a maximum there."], "values": {"mean_charges_e": {"Ag": 0.34, "Ba": 1.47, "Se": -0.9}, "mean_basin_volumes_Å3": {"Ag": 24.1, "Ba": 27.1, "Se": 32.3}}, "structure": {"cell": {"a": 5.186, "c": 4.306}, "sites": [["Ag", "1a", 0, 0, 0], ["Ba", "1d", 0.5, 0.5, 0.5], ["Se", "2f", 0, 0.5, 0]], "relaxed_in": "r²SCAN+rVV10", "starting_structure": "a calculated one from the Alexandria database"}, "ground_state": {"method": "r²SCAN+rVV10", "program": "our DFT code", "energy_above_hull_meV_per_atom": 74, "magnetic_order": "none"}, "notes_on_the_results": {"notes": ["The remaining notes are on the crystal's structure and ground state.", "The crystal's relaxation began in space group P4mm with 4 atoms in the primitive cell, and ended within 0.03 Å of the higher symmetry of space group P4/mmm."]}, "run_times": {"this_property": ["Our DFT code, r²SCAN+rVV10 single point with Bader charges (4 atoms, 1,782 k-points): 50 s on 4 vCPUs (Intel Xeon)."]}}